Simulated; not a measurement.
{"formula": "Fe2Zn5", "space_group": "P4/mbm", "property": "Bader charges", "method": {"name": "r²SCAN, with Bader's analysis of the density", "program": "our DFT code", "known_error": "In our tests on over 100 crystals, our DFT code's and VASP's mean charges of an element differed by 0.01 e in the median, and by about 0.3 e at most, in perchlorates, where our DFT code's match a calculation with all the electrons."}, "notes": ["A Bader charge is not an oxidation state: in a salt it's usually smaller, and in an alloy it also counts how the atoms share the space.", "Our own script averages the atoms' charges, and gives any maximum of the density on a bond between two like atoms of a non-metal or metalloid to those atoms.", "Electrons between the atoms, as in an electride, count as an atom's unless the density has a maximum there.", "The remaining notes are on the crystal's structure and ground state.", "r²SCAN puts the magnetic metals Cr, Fe and Co too low in energy beside many of their compounds, so one that has been made can seem unstable, most of all where that element is among its competing phases.", "r²SCAN can give a metal moments that are too large, or that the real one lacks, and can choose the wrong order."], "values": {"mean_charges_e": {"Fe": 0.04, "Zn": -0.02}, "mean_basin_volumes_Å3": {"Fe": 12.7, "Zn": 14.3}}, "structure": {"cell": {"a": 8.698, "c": 2.565}, "sites": [["Fe", "4g", 0.1848, 0.6848, 0], ["Zn", "2c", 0, 0.5, 0.5], ["Zn", "8j", 0.058, 0.2085, 0.5]], "relaxed_in": "r²SCAN", "starting_structure": "a calculated one from the Alexandria database"}, "ground_state": {"method": "r²SCAN", "program": "our DFT code", "energy_above_hull_meV_per_atom": 50, "magnetic_order": "antiferromagnetic"}, "run_times": {"this_property": ["Our DFT code, r²SCAN single point with Bader charges (14 atoms, 416 k-points, spin-polarised): 53 s on 16 vCPUs (AMD EPYC)."]}}